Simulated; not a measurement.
{"reaction": "BCl2(StBu) → BCl2(SH) + Me2C=CH2", "what": "Loss of an alkene from StBu in (tert-butanethiolato)dichloroborane, in the gas", "ligands": {"StBu": "tert-butanethiolato", "SH": "sulfanyl"}, "about": "Each species is calculated as one uncharged molecule in vacuum, in its lowest form found, whatever its form in a real solid, liquid or vapour. Molecules are chosen to fill series, and some have never been made.", "series": ["Loss of an alkene from StBu in MCl2(StBu), in the gas", "Loss of an alkene from X in BCl2X, in the gas"], "method": {"program": "The DFT code, in Gaussian basis sets, with all electrons and scalar relativity (X2C).", "structures": "Shapes, conformers and spins were searched with the learned potential OrbMol-v2. The lowest few of each spin were then relaxed in PBE0-D3(BJ), which also gave the harmonic vibrations. That used x2c-TZVPPall on C and H, and the energies' basis on other atoms.", "energies": "Single points on those structures, each with a search for lower electronic states, in x2c-TZVPPall (quadruple zeta from K on) with added diffuse functions, and with no counterpoise correction. Open shells are unrestricted, and so is a singlet where that lowers it. Each species has the spin that is lowest in ωB97M-V, which is the main method. ωB97M(2) is a double hybrid.", "CCSD(T)": "On restricted Hartree–Fock orbitals, in x2c-TZVPPall, plus MP2's change on going to x2c-QZVPPall with added diffuse functions. Hf to Hg instead have cc-pwCVTZ-PP and cc-pwCVQZ-PP, with core potentials. The valence is correlated, with any shells just under it, and the rest is frozen. It isn't extrapolated to a complete basis.", "thermal_terms": "An ideal gas at 1 bar, of rigid rotors with PBE0-D3(BJ)'s unscaled harmonic vibrations. The entropy of modes under about 100 cm⁻¹ is damped by Grimme's formula. Only one conformer counts, so entropies and free energies of floppy molecules are rough. All the methods share these terms, and the spin–orbit shift.", "charges_and_bond_orders": "Intrinsic charges and spin populations come from the DFT code's own form of intrinsic atomic orbitals, and bond orders are Wiberg–Mayer indices in similar orbitals.", "spin_orbit_coupling": "Only degenerate radicals' first-order lowering is counted, from their PBE0 orbitals, or for a free atom from the DFT code's built-in PBE atom."}, "check_against_measurements": "This kind of step is unchecked, as the check had no such case. On 16 measured enthalpies of reductive elimination (of H2, CH4, SiH4 or a halogen, mostly from groups 13 and 14), ωB97M-V is off by a mean of 11 kJ/mol (3.7%), and passes the marks that were set beforehand.", "check_of_the_search": "Of 139 random reactions that were searched again, with 2.5 times the effort and other random starts, 0 of 263 species and 2 of 32 saddles came out over 4 kJ/mol lower. The largest fall in a barrier was 41 kJ/mol (13%). The reaction enthalpies moved by a mean of 0.1 kJ/mol (0.04%). That leaves out 1 whose repeat hadn't ended.", "products_less_reactants": {"enthalpy_at_298_K_kJ_per_mol": {"ωB97M-V": 75.9, "PBE0-D3(BJ)": 85.0, "r²SCAN-D4": 77.5, "ωB97M(2)": 80.3, "CCSD(T)": 77.3}, "agreement": "The 5 values agree on its sign. They span 9 kJ/mol, or 12% of ωB97M-V's.", "its_parts_kJ_per_mol": {"ωB97M-V electronic energy": 90.4, "spin–orbit shift": 0.0, "PBE0-D3(BJ) zero-point energy": -16.1, "heating to 298 K": 1.6}, "PBE0-D3(BJ)_entropy_at_298_K_J_per_mol_K": 185, "ωB97M-V_Gibbs_energy_at_1_bar_kJ_per_mol": {"298 K": 21, "500 K": -18, "700 K": -57}, "D3(BJ)_dispersion's_part_of_PBE0's_value_kJ_per_mol": 17.9}, "barrier": {"path": "One step, in the reactant's spin, in which a hydrogen moves from the alkyl group's second carbon to the ligand's donor atom, whose bond to that group breaks. No other mechanism was searched, and one may be faster.", "search": "It's the lowest found in 24 tries with the learned potential OrbMol-v2, refined in PBE0-D3(BJ). It was followed downhill to both sides in PBE0-D3(BJ) too.", "check_against_measurements": "This kind of step is unchecked, as the check had no such case. A check on 9 measured activation energies (of β-hydride elimination from alkyls of B, Al and Ga, and of the decay of SiH4, Si2H6 and GeH4) missed its marks, as only 5 gave a saddle in PBE0. With ωB97M-V added for such saddles, 9 of the same cases give one, and ωB97M-V is off by a mean of 10 kJ/mol (6.3%), and most on Si2H6, whose saddle lies under its products. Its changes between like molecules are 83% off, and too few are clear for a verdict.", "from_the_separate_reactants_to_the_saddle_without_tunnelling": {"enthalpy_at_298_K_kJ_per_mol": {"ωB97M-V": 213.6, "PBE0-D3(BJ)": 202.0, "r²SCAN-D4": 182.5, "ωB97M(2)": 223.4, "CCSD(T)": 226.2}, "agreement": "The 5 values agree on its sign. They span 44 kJ/mol, or 20% of ωB97M-V's.", "its_parts_kJ_per_mol": {"ωB97M-V electronic energy": 228.9, "spin–orbit shift": 0.0, "PBE0-D3(BJ) zero-point energy": -17.4, "heating to 298 K": 2.1}, "PBE0-D3(BJ)_entropy_at_298_K_J_per_mol_K": 26, "ωB97M-V_Gibbs_energy_at_1_bar_kJ_per_mol": {"298 K": 206, "500 K": 202, "700 K": 199}, "D3(BJ)_dispersion's_part_of_PBE0's_value_kJ_per_mol": -0.1}, "saddle_in_PBE0-D3(BJ)": {"imaginary_wavenumber_cm⁻¹": 534, "breaking": [{"bond": "C–H", "length_Å": 1.166, "order": 0.68}, {"bond": "S–C", "length_Å": 2.967, "order": 0.24}], "forming": [{"bond": "S–H", "length_Å": 2.081, "order": 0.17}], "moving_hydrogen's_intrinsic_charge_e": 0.25, "centre's_intrinsic_charge_e": -0.02, "atoms_Å": "B 0.000 0.000 0.000; Cl -1.353 1.166 -0.039; Cl -0.337 -1.528 -0.861; C 1.987 2.793 -1.114; C 2.393 1.626 -1.824; C 1.470 0.961 -2.751; C 3.784 1.153 -1.732; S 1.543 0.350 0.717; H 1.634 2.239 -0.150; H 2.791 3.450 -0.793; H 1.109 3.301 -1.506; H 1.594 -0.121 -2.755; H 1.728 1.325 -3.758; H 0.430 1.224 -2.564; H 4.338 1.653 -2.541; H 3.868 0.079 -1.883; H 4.249 1.446 -0.793"}}, "rates": {"method": "Transition-state theory for this one path, with no tunnelling or recrossing. It's capped where the step or its reverse would outrun the collisions of hard spheres 5 Å across. It's the forward rate alone, in the high-pressure limit, so a small molecule at a reactor's pressure can be far slower, and a surface far faster. The rates aren't checked against measurements, and an error of 10 kJ/mol changes one 8-fold at 300 °C. The methods share their entropies, whose error can be tenfold too, and isn't in the spread.", "200 °C": {"log10_of_the_rate_per_s": {"ωB97M-V": -9.4, "PBE0-D3(BJ)": -8.1, "r²SCAN-D4": -6.0, "ωB97M(2)": -10.5, "CCSD(T)": -10.8}, "spread_across_methods_in_powers_of_ten": 4.8, "in_ωB97M-V": {"set_by": "the saddle", "ΔH_kJ_per_mol": 214, "log10_of_the_prefactor_of_exp(−ΔH/RT)_per_s": 14.2}}, "300 °C": {"log10_of_the_rate_per_s": {"ωB97M-V": -5.2, "PBE0-D3(BJ)": -4.2, "r²SCAN-D4": -2.4, "ωB97M(2)": -6.1, "CCSD(T)": -6.4}, "spread_across_methods_in_powers_of_ten": 4.0, "in_ωB97M-V": {"set_by": "the saddle", "ΔH_kJ_per_mol": 214, "log10_of_the_prefactor_of_exp(−ΔH/RT)_per_s": 14.2}}, "400 °C": {"log10_of_the_rate_per_s": {"ωB97M-V": -2.3, "PBE0-D3(BJ)": -1.4, "r²SCAN-D4": 0.1, "ωB97M(2)": -3.1, "CCSD(T)": -3.3}, "spread_across_methods_in_powers_of_ten": 3.4, "in_ωB97M-V": {"set_by": "the saddle", "ΔH_kJ_per_mol": 213, "log10_of_the_prefactor_of_exp(−ΔH/RT)_per_s": 14.2}}}, "species": [{"species": "BCl2(StBu)", "name": "(tert-butanethiolato)dichloroborane", "formula": "C4H9BCl2S", "spin": "singlet", "starts_relaxed": {"by the learned potential": 32, "by DFT, until clearly higher": 1}, "in_PBE0-D3(BJ)": {"bonds_to_the_centre": [{"ligand": "Cl", "count": 2, "distances_Å": {"B–Cl": 1.753}, "bond_order": 1.15, "relaxed_force_constant_N_per_m": 332, "ligand's_intrinsic_charge_e": -0.07}, {"ligand": "StBu", "count": 1, "distances_Å": {"B–S": 1.774}, "bond_order": 1.37, "relaxed_force_constant_N_per_m": 352, "ligand's_intrinsic_charge_e": 0.14}], "angles_degrees": {"Cl–B–Cl": [118], "Cl–B–S": [115, 128]}, "centre's_charge_e": {"intrinsic": 0.01, "Bader": 1.93}, "dipole_moment_D": 2.88, "highest_filled_level_eV": -7.66, "orbital_gap_eV": 6.52, "zero_point_energy_kJ_per_mol": 342.8, "entropy_at_298_K_J_per_mol_K": 415, "strongest_harmonic_infrared_bands_[cm⁻¹,km/mol]": [[917, 294], [995, 286], [1193, 54], [3050, 68], [3126, 42]], "atoms_Å": "B 0.000 0.000 0.000; Cl -1.146 1.138 -0.683; Cl -0.633 -1.260 1.048; C 2.010 2.684 -0.743; C 2.315 1.328 -1.358; C 1.702 1.178 -2.741; C 3.823 1.118 -1.432; S 1.758 -0.041 -0.239; H 2.452 2.771 0.250; H 2.439 3.466 -1.377; H 0.940 2.863 -0.665; H 1.923 0.197 -3.161; H 2.129 1.937 -3.403; H 0.623 1.315 -2.723; H 4.258 1.886 -2.076; H 4.069 0.141 -1.851; H 4.285 1.197 -0.447"}}, {"species": "BCl2(SH)", "name": "dichloro(sulfanyl)borane", "formula": "HBCl2S", "spin": "singlet", "starts_relaxed": {"by the learned potential": 24, "by DFT, until clearly higher": 3}, "in_PBE0-D3(BJ)": {"bonds_to_the_centre": [{"ligand": "Cl", "count": 2, "distances_Å": {"B–Cl": 1.747}, "bond_order": 1.18, "relaxed_force_constant_N_per_m": 346, "ligand's_intrinsic_charge_e": -0.07}, {"ligand": "SH", "count": 1, "distances_Å": {"B–S": 1.787}, "bond_order": 1.32, "relaxed_force_constant_N_per_m": 344, "ligand's_intrinsic_charge_e": 0.09}], "angles_degrees": {"Cl–B–Cl": [120], "Cl–B–S": [118, 123]}, "centre's_charge_e": {"intrinsic": 0.04, "Bader": 1.95}, "dipole_moment_D": 1.18, "highest_filled_level_eV": -8.37, "orbital_gap_eV": 6.94, "zero_point_energy_kJ_per_mol": 43.5, "entropy_at_298_K_J_per_mol_K": 311, "strongest_harmonic_infrared_bands_[cm⁻¹,km/mol]": [[397, 14], [792, 88], [977, 263], [1014, 216], [2711, 2]], "atoms_Å": "B 0.000 0.000 0.000; Cl -0.595 1.006 -1.298; Cl 1.594 -0.705 -0.114; S -0.956 -0.352 1.468; H -2.035 0.364 1.114"}}, {"species": "Me2C=CH2", "name": "isobutene", "formula": "C4H8", "smiles": "C=C(C)C", "spin": "singlet"}], "run_times": ["search over shapes, conformers and spins, with the learned potential OrbMol-v2, 3 runs (5 to 17 atoms): 18 to 91 s each on 4 vCPUs (AMD EPYC, Intel Xeon).", "PBE0-D3(BJ) relaxations and vibrations, in the DFT code (17 atoms): 128 s on 8 vCPUs (AMD EPYC).", "single points in four functionals, with PBE0's charges and bond orders, in the DFT code, 2 runs (17 atoms): 93 to 211 s each on 8 vCPUs (AMD EPYC).", "PBE0-D3(BJ) relaxations and vibrations, in the DFT code, 2 runs (5 to 12 atoms): 16 to 121 s each on 4 vCPUs (AMD EPYC, Intel Xeon).", "single points in four functionals, with PBE0's charges and bond orders, in the DFT code, 2 runs (5 to 12 atoms): 31 to 53 s each on 4 vCPUs (AMD EPYC).", "CCSD(T) in a triple-zeta basis, and MP2 in a quadruple-zeta one, in the DFT code, 2 runs (17 atoms): 224 to 235 s each on 16 vCPUs (AMD EPYC).", "CCSD(T) in a triple-zeta basis, and MP2 in a quadruple-zeta one, in the DFT code, 2 runs (5 to 12 atoms): 15 to 16 s each on 8 vCPUs (AMD EPYC).", "search for the saddle point, with the learned potential OrbMol-v2 (17 atoms): 303 s on 4 vCPUs (AMD EPYC).", "PBE0-D3(BJ) saddle search and vibrations, in the DFT code (17 atoms): 470 s on 8 vCPUs (AMD EPYC)."]}